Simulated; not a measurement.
{"formula": "V3FeRu", "space_group": "C2/m", "property": "magnetic ground state among collinear orders", "method": {"name": "r²SCAN", "program": "dft", "known_error": "On metals of V to Ni other than oxides and halides in our tests, it told rightly whether a magnet has a net moment or is an antiferromagnet in 82 of 96, made strong magnets' net moments 14% too large on average, and gave moments to 13 of 22 that have no magnetic order. Its competing phases and elements may have used any of our builds. Put on one zero, their energies agreed within 0.13 meV per atom in nine of ten, but about one magnetic run in fifty ended in another state."}, "notes": ["The moments are spins alone, and a site's is that within a sphere whose radius is about 0.4 of its atom's shortest bond.", "A label such as V1 counts that element's sites, in the structure's order.", "The polarisation is averaged over about 0.1 eV.", "Moments that are too large can reverse the polarisation's sign, as they do in iron.", "r²SCAN puts the magnetic metals Cr, Fe and Co too low in energy beside many of their compounds, so one that has been made can seem unstable, most of all where that element is among its competing phases.", "In our tests r²SCAN made most magnetic metals' net moments too large, a few by over half. A weak moment can be several times too large, and even a large one may not be real."], "caution": "Some of these results are doubtful; see the notes after them.", "structure": {"cell": {"a": 12.271, "b": 4.158, "c": 5.127, "beta": 98.62}, "sites": [["V", "2a", 0, 0, 0], ["V", "2c", 0, 0, 0.5], ["V", "4i", 0.1995, 0, 0.3948], ["V", "4i", 0.3973, 0, 0.2978], ["Fe", "4i", 0.1974, 0, 0.8967], ["Ru", "4i", 0.3993, 0, 0.7958]], "relaxed_in": "r²SCAN", "starting_structure": "a calculated one from the Alexandria database"}, "values": {"magnetic_order": "ferrimagnetic", "kind_of_order_is_decided_in_this_method": false, "net_moment_μB_per_formula_unit": 1.75, "magnetisation_T": 0.32, "site_moments_μB": {"V1": -0.64, "V2": 0.74, "V3": -0.16, "V4": -0.63, "Fe": 2.54, "Ru": 0.24}, "spin_polarisation_at_fermi_level_percent": 26, "list_of_orders": [{"order": "parallel spins on Fe with V1 and V4 opposed", "energy_meV_per_magnetic_atom": 0}, {"order": "spins opposed in none of the Fe–V3 pairs at 2.55 Å, all of the V3–V3 pairs at 2.57 Å, all of the V2–V3 pairs at 2.58 Å and all of the Fe–Fe pairs at 4.91 Å (0.4 to 0.7 μB on V)", "energy_meV_per_magnetic_atom": 6.9}, {"order": "spins opposed in all of the Fe–Fe pairs at 4.91 Å (no moment on V)", "energy_meV_per_magnetic_atom": 11.0}, {"order": "spins opposed in all of the Fe–V3 pairs at 2.55 Å, all of the V3–V3 pairs at 2.57 Å, all of the V2–V3 pairs at 2.58 Å and all of the Fe–Fe pairs at 4.91 Å (1.0 μB on V)", "energy_meV_per_magnetic_atom": 45}]}, "ground_state": {"method": "r²SCAN", "program": "dft", "energy_above_hull_meV_per_atom": 97}, "notes_on_the_results": {"notes": ["By their coarse meshes of k-points, the list's energies can be several meV off.", "The magnetic order is undecided, since the lowest states are too close to rank with confidence. One of them has opposed spins and no net moment, and the values are for another. Spins are opposed in all of the Fe–V4 pairs at 2.51 Å and in all of the Fe–V1 pairs at 2.56 Å.", "This is the lowest state found from 46 collinear starts. The list's distances and energies, per magnetic atom, are from rougher runs with fewer k-points, on the structure relaxed from parallel spins. With the two compared states relaxed and with the full k-points, the best other state whose large spins aren't parallel lies 1.5 meV per magnetic atom higher. The list leaves out further states, from +45 up. The atoms that count as magnetic here are 2/3 of the V and all of the Fe."]}}